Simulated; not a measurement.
{"formula": "FeAuBr3Cl", "space_group": "P1", "property": "magnetic ordering temperature, exchange couplings and magnons", "method": {"name": "r²SCAN+U+rVV10 (U = 2.5 eV on Fe) fit to collinear orders' energies, with a classical Monte Carlo", "program": "The DFT code and UppASD 6.0.2", "known_error": "On oxides and fluorides with a U it was mostly too low, and came within a quarter of the measured ordering temperature for 7 of 9 in our first test but only 1 of 11 in a second, where it gave 0.1 to 2 times the measured one, and it was far too high for a ferromagnetic iodide."}, "notes": ["The couplings are from the energies of collinear orders, with the relaxed crystal held. 26 runs were made, in cells of up to 24 atoms. The k-meshes have 16 to 32 points.", "The magnons are from linear spin-wave theory without anisotropy.", "The Curie–Weiss temperature is much rougher than an ordering temperature, and can have the wrong sign where couplings compete.", "A coupling's neighbours are the number of such pairs that an atom of its first site has, on average.", "With the same couplings, quantum spins S would have mean-field and Curie–Weiss temperatures (S + 1)/S times as large as these classical ones.", "With a U the couplings and magnons may still be too strong. Classical spins order too low, which can hide that in the temperature.", "The values leave out spin–orbit coupling.", "The remaining notes are on the crystal's structure and ground state.", "In our tests on five chlorides and bromides, the gap in r²SCAN with a U was up to 1.5 eV too narrow.", "r²SCAN+U+rVV10 can choose the wrong magnetic order, or give one to a crystal that really has none."], "caution": "The crystal's structure or ground state is in some doubt; see the notes after the results.", "values": {"neel_temperature_K": 11, "mean_field_temperature_K": 18, "curie_weiss_temperature_K": -25, "model_keeps_the_order": true, "magnon_bandwidth_meV": 2.3, "fastest_magnon_speed_km_per_s": 1.8, "slowest_magnon_speed_km_per_s": 0.25, "mean_spins_with_what_they_induce_μB": {"Fe": 5.0}, "chief_couplings": [{"pair": "Fe–Fe", "distance_Å": 5.58, "neighbours": 2, "spins": "parallel", "J_meV": 0.16}, {"pair": "Fe–Fe", "distance_Å": 5.83, "neighbours": 2, "spins": "parallel", "J_meV": -0.08}, {"pair": "Fe–Fe", "distance_Å": 6.68, "neighbours": 2, "spins": "opposed", "J_meV": -0.94}, {"pair": "Fe–Fe", "distance_Å": 6.74, "neighbours": 2, "spins": "opposed", "J_meV": -0.8}, {"pair": "Fe–Fe", "distance_Å": 6.89, "neighbours": 2, "spins": "opposed", "J_meV": -0.31}, {"pair": "Fe–Fe", "distance_Å": 6.95, "neighbours": 2, "spins": "opposed", "J_meV": -0.69}, {"pair": "Fe–Fe", "distance_Å": 7.71, "neighbours": 2, "spins": "parallel", "J_meV": -0.39}, {"pair": "Fe–Fe", "distance_Å": 8.42, "neighbours": 2, "spins": "parallel", "J_meV": -0.16}]}, "structure": {"cell": {"a": 5.585, "b": 5.83, "c": 6.736, "alpha": 113.95, "beta": 112.08, "gamma": 95.07}, "sites": [["Fe", "1a", 0, 0, 0], ["Au", "1a", 0.8525, 0.3541, 0.7013], ["Br", "1a", 0.1515, 0.0783, 0.7318], ["Br", "1a", 0.342, 0.8807, 0.228], ["Br", "1a", 0.5768, 0.6542, 0.7169], ["Cl", "1a", 0.8999, 0.3293, 0.2231]], "relaxed_in": "r²SCAN+U+rVV10 (U = 2.5 eV on Fe)", "starting_structure": "a calculated one from the Open Quantum Materials Database"}, "ground_state": {"method": "r²SCAN+U+rVV10", "program": "dft", "energy_above_hull_meV_per_atom": 113, "magnetic_order": "antiferromagnetic"}, "notes_on_the_results": {"notes": ["They are fitted to E = −Σ J e·e over pairs of unit vectors, so a positive J favours parallel spins. There are 8 couplings, out to 8.4 Å, which take in those of longer bonds. The fit misses the energies by 0.03 meV per spin, where those energies span 5.5 meV per spin.", "All of one atom's couplings add up to: Fe +4.54 meV. In such a sum each counts as positive where it favours this order. In the model, parallel spins lie 5.5 meV per spin above this order, with the structure held.", "In the model this order is stable against every small turn, so no spiral, canting or other order lies lower.", "The remaining notes are on the crystal's structure and ground state.", "The crystal's relaxation moved far from the starting structure."]}, "run_times": {"this_property": ["r²SCAN+U+rVV10 single point, 26 runs (spin-polarised): from 9 s (12 atoms, 32 k-points) to 54 s (24 atoms, 3×3×3 k-mesh) on 16 vCPUs (Intel Xeon), summing to 8.7 min.", "UppASD, classical Heisenberg Monte Carlo temperature scan with the model's ground state and spin waves (2 spins and 16 couplings per cell, supercells of some thousands of spins): 19 s on 16 vCPUs (AMD EPYC).", "Together these used 2.4 vCPU-hours."]}}